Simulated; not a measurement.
{"step": "SiHCH2CHCH2* → SiCH2CHCH2* + H*", "face": "IrSi(011)", "about": "Part of a network of reactions for the thermal atomic layer deposition of IrSi on itself. The slab was cut from the crystal at rev-vdW-DF2's lattice (a = 5.556, b = 3.295, c = 6.265 Å), and is 7.4 Å thick, with its lowest 50% of atoms held and Si outermost. In rev-vdW-DF2 it had the lowest surface energy, by only 1 to 3%, of 38 endings of 9 low-index faces that aren't polar, each in its smallest cell, at chemical potentials midway between those of the film's equilibria with its two neighbouring solids. In rev-vdW-DF2's tests of this slab with Cl, CO and an adatom, a finer k-mesh than the energies' moved an energy of adsorption by up to 0.03 eV (1.6%), and more held layers by 0.07 eV (4.1%), where the percentages are of those energies' mean size.", "method": "Plane-wave PAW DFT in our DFT code. rev-vdW-DF2 made the structures and vibrations, from starts that learned potentials proposed, and r²SCAN+rVV10, optB88-vdW and RPBE are single points on those structures. optB88-vdW is close kin to rev-vdW-DF2, so their agreement shows little, and RPBE has no dispersion, so it binds large fragments too weakly. A star marks what is adsorbed. Each fragment is alone in its cell on a clean face, where a film that grows is crowded and rough. Energies are electronic, with no zero-point energy unless they say so. The slab is Ir48Si48, with its lowest 48 atoms held, in a cell of 1.57 nm² by 25 Å, with a dipole correction. Its k-mesh is 2×2 shifted for structures and 2×2 shifted for energies, which are extrapolated from a Gaussian smearing of 0.2 eV. Each energy had a search for lower electronic states. rev-vdW-DF2's also tested for a magnet, and the other methods have spin only where it found one. Wavenumbers are with the slab held still, so by the reduced mass the stretch of a bond to one of its atoms is too low, by up to about half where that atom is much the lighter. Reactants and products are each at their lowest found, and apart, from runs that aren't among those timed here. Atoms count as bonded within 1.22 times the sum of their covalent radii plus 0.1 Å, and hollows of different stacking aren't told apart.", "search": "The learned potential PET-MAD began 18 scans and 40 guesses with the bonds half made, and refined the lowest, which it also tried at 24 other places. Another learned potential climbed from 32 copies of the lowest tops. DFT tried 3 of the lowest paths, and a lower one may exist. Moves between sites and conformers are taken to be faster than the step. One calculator jumped between all these structures, which is the likely cause of any warning on its trajectory's energy.", "known_errors": ["Against 15 barriers of small molecules on Ru, Rh, Ir and NiAl, derived from measurements (three are those of functionals that match molecular beams, one of them RPBE), the mean absolute error was 0.41 eV (46% of the mean size) in rev-vdW-DF2, 0.50 (55%) in r²SCAN+rVV10, 0.35 (39%) in optB88-vdW and 0.16 (18%) in RPBE. On average rev-vdW-DF2 put the 7 from the gas 0.56 eV (77%) too low, the 5 splittings on the surface 0.29 eV (31%) too low and the 3 recombinations 0.28 eV (22%) too high. In rev-vdW-DF2, 29 differences between them of over 0.2 eV (0.87 on average) were 58% off, and 86% had the right sign. So rev-vdW-DF2 missed our pass mark (0.2 eV and 25%, with differences under 50% off and 85% right in sign). RPBE met it. Trends between faces are barely tested. No measured case had a halogen, a precursor or a large ligand, or was on Mo or a silicide.", "A random 162 steps were searched again on PET-MAD alone, about three times as hard and from another seed. In rev-vdW-DF2 its top was over 0.1 eV lower (about 14% of a typical barrier) in 24, and that much higher in 11. Only 10 of the lower ones were converged saddles that lead to the products, and those were at most 0.5 eV lower.", "As a test of the program alone, VASP made r²SCAN+rVV10 single points on the same structures for 1099 steps of smaller fragments without spin. Its barriers differed from our DFT code's by a mean 0.004 eV (0.6% of their mean size), and by at most 0.03."], "outcome": "The top is a saddle that was converged on DFT's forces, with a negative curvature along its mode. DFT relaxations from its two sides gave the structures before and after it. Those could stop at 0.05 eV/Å, so either may be a shelf and no true minimum.", "top_above_the_reactants_eV": {"rev-vdW-DF2": 0.44, "r²SCAN+rVV10": 0.61, "optB88-vdW": 0.41, "RPBE": 0.22, "range": "0.39 eV, 93% of their mean size (0.20 eV without RPBE)"}, "reaction_energy_eV": {"rev-vdW-DF2": 0.01, "r²SCAN+rVV10": 0.13, "optB88-vdW": -0.07, "RPBE": -0.34, "range": "0.47 eV, 342% of their mean size (0.20 eV without RPBE)", "signs": "differ"}, "rates": {"about": "By transition-state theory, at kT/h over the highest in free energy of the top and the two sides, with no tunnelling, diffusion or count of equivalent paths. Where two fragments meet, a constant is per site, and is to be multiplied by both coverages. The adsorbate's atoms vibrate harmonically on a rigid slab, with imaginary modes and those under 50 cm⁻¹ raised to that, which understates the entropy of what is loosely bound.", "°C": [200, 300, 400], "forward": {"rev-vdW-DF2_zero_point_change_to_the_top_eV": -0.07, "rev-vdW-DF2_prefactor_over_the_top_at_300_°C_per_s": "7.2e+12", "log10_rate_constant_per_s": {"rev-vdW-DF2": [8.9, 9.7, 10.2], "r²SCAN+rVV10": [7.1, 8.2, 8.9], "optB88-vdW": [9.2, 9.9, 10.4], "RPBE": [11.2, 11.6, 11.8], "range": [4.1, 3.4, 2.9], "range_without_RPBE": [2.1, 1.7, 1.5]}}, "backward": {"rev-vdW-DF2_zero_point_change_to_the_top_eV": -0.04, "rev-vdW-DF2_prefactor_over_the_top_at_300_°C_per_s": "4.7e+12", "log10_rate_constant_per_s": {"rev-vdW-DF2": [8.5, 9.3, 9.8], "r²SCAN+rVV10": [8.0, 8.8, 9.4], "optB88-vdW": [7.9, 8.8, 9.4], "RPBE": [7.0, 8.1, 8.8], "range": [1.5, 1.2, 1.0], "range_without_RPBE": [0.6, 0.5, 0.4]}}}, "in_rev-vdW-DF2": {"apart": {"SiHCH2CHCH2*": "C to 1 Ir; C to 1 Si; Si to 2 Ir", "SiCH2CHCH2*": "C to 1 Si (×2); Si to 4 Ir and 2 Si", "H*": "H to 1 Ir"}, "along_the_path": {"before": {"eV_against_the_top_on_the_structures_mesh": -0.38, "parting_Si9–H10_Å": 1.51, "bonded": "C to 1 Si (×2); Si to 2 Ir"}, "top": {"eV_against_the_top_on_the_structures_mesh": 0.0, "parting_Si9–H10_Å": 2.02, "bonded": "C to 1 Si (×2); Si to 3 Ir and 2 Si; H to 1 Ir"}, "after": {"eV_against_the_top_on_the_structures_mesh": -0.07, "parting_Si9–H10_Å": 2.69, "bonded": "C to 1 Si (×2); Si to 3 Ir and 2 Si; H to 1 Ir"}}, "at_the_top": {"bonds_to_the_slab_Å": {"C1–Si(s)": [1.95], "C4–Si(s)": [2.01], "Si9–Ir(s)": [2.33, 2.46, 2.53], "Si9–Si(s)": [2.73, 2.93], "H10–Ir(s)": [1.67]}, "own_bonds_Å": {"C1–C4": 1.56, "C4–C6": 1.55, "C6–Si9": 1.91}, "bader_charge_e": -0.28, "bader_charges_e": {"C1": -0.62, "C4": -0.52, "C6": -0.65, "Si9": 1.59}, "work_function_eV": {"clean": 4.95, "with_it": 4.56}, "d_band_centre_of_the_bonded_atoms_when_clean_eV": -2.12, "largest_move_of_a_slab_atom_Å": 0.45, "wavenumbers_cm-1": "338i 153 199 241 267 286 327 362 441 474 601 660 719 757 828 943 985 1035 1059 1151 1164 1217 1376 1398 1805 2902 2910 2929 2974 2982", "structure_Å": "C1 0.00 0.00 1.97; H2 0.55 0.44 2.82; H3 -1.05 0.30 2.07; C4 0.14 -1.56 2.02; H5 -0.49 -1.96 2.83; C6 1.62 -1.87 2.35; H7 1.81 -2.95 2.45; H8 1.93 -1.37 3.28; Si9 2.63 -1.31 0.82; H10 3.45 0.47 1.29; Si(s) 0.60 0.72 0.26; Si(s) -0.44 -2.36 0.27; Si(s) 3.72 -0.97 -1.66; Ir(s) 1.36 -1.42 -1.13; Ir(s) 3.45 -3.21 -0.51; Ir(s) 3.01 0.94 -0.25"}}, "run_times": ["a search for a fragment's poses with the learned potential PET-MAD (106 atoms): 397 s on 16 vCPUs (AMD EPYC).", "a search for a step's saddles with the learned potential PET-MAD (106 atoms): 508 s on 16 vCPUs (AMD EPYC).", "rev-vdW-DF2 search for a saddle and its ends in our DFT code, with the learned potential PET-MAD choosing the steps, 2 runs (106 atoms): 358 to 898 s each on 16 vCPUs (AMD EPYC).", "rev-vdW-DF2 relaxation of a slab in our DFT code (96 atoms): 55 s on 16 vCPUs (AMD EPYC).", "rev-vdW-DF2 single point on a slab in our DFT code, with a search for lower electronic states, 3 runs (96 to 106 atoms): 29 to 334 s each on 16 vCPUs (AMD EPYC).", "r²SCAN+rVV10 single point on a slab in our DFT code, with a search for lower electronic states, 2 runs (96 to 106 atoms): 116 to 329 s each on 16 vCPUs (AMD EPYC, Intel Xeon).", "optB88-vdW single point on a slab in our DFT code, with a search for lower electronic states, 2 runs (96 to 106 atoms): 31 to 117 s each on 16 vCPUs (AMD EPYC, Intel Xeon).", "RPBE single point on a slab in our DFT code, with a search for lower electronic states, 2 runs (96 to 106 atoms): 21 to 48 s each on 16 vCPUs (AMD EPYC, Intel Xeon).", "searches for saddles and their ends with a learned potential, and not DFT (106 atoms): 40 s on one shared H100.", "rev-vdW-DF2 force constants of an adsorbate by finite differences in our DFT code, 2 runs (106 atoms): 1,335 to 2,077 s each on 16 vCPUs (Intel Xeon)."]}